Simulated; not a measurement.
{"formula": "TlPHS3", "space_group": "C2/m", "property": "orbital make-up of the electronic states", "method": {"name": "r²SCAN, with Löwdin's projections of the states", "program": "our DFT code", "known_error": "In our tests on 61 crystals, our DFT code and VASP agreed within 0.05 eV on a centre and 1 point on a share nine times in ten, but another choice of orbitals often changes a share by 10 to 60% of itself, and typically moves a centre by 0.1 eV, or by 0.3 for an early metal's d and 0.7 for a metal's p."}, "notes": ["Our DFT code projects the states on free atoms' orbitals, made orthogonal by Löwdin's method, and our own script averages over energy, so counts and shares are approximate.", "A shell's centre is the mean energy of the middle 80% of its filled states, over all its element's atoms, and its marks are the means around their 10% and 90% points. Its count includes its share of the bonds, so a formally empty shell has one too.", "The shares of the highest filled and the lowest empty state are means over any states that are degenerate with them. Those within 0.3 eV can differ, since a flatter band nearby can outweigh that state.", "The rest of the states lies in shells that aren't named, such as most elements' outer s, or in no orbital, as between the atoms.", "These states are calculated without spin–orbit coupling, which would split Tl 6p.", "The remaining notes are on the crystal's structure and ground state.", "The gap in r²SCAN is typically 20 to 30% too narrow, by our tests."], "structure": {"cell": {"a": 12.066, "b": 7.003, "c": 6.613, "beta": 105.9}, "sites": [["Tl", "4i", 0.2075, 0, 0.7043], ["P", "4i", 0.4722, 0, 0.3224], ["H", "4g", 0, 0.2699, 0], ["S", "4i", 0.3016, 0, 0.2188], ["S", "8j", 0.0512, 0.2578, 0.2563]], "relaxed_in": "r²SCAN", "starting_structure": "a calculated one from the Alexandria database"}, "values": {"filled_shells": {"Tl 6s": {"electrons_per_atom": 2.0, "centre_eV": -3.76, "lower_mark_eV": -5.3, "upper_mark_eV": -1.0}, "Tl 6p": {"electrons_per_atom": 0.8, "centre_eV": null, "lower_mark_eV": null, "upper_mark_eV": -1.0}, "P 3p": {"electrons_per_atom": 2.9, "centre_eV": null, "lower_mark_eV": null, "upper_mark_eV": -3.0}, "H 1s": {"electrons_per_atom": 0.6, "centre_eV": -5.88, "lower_mark_eV": -8.9, "upper_mark_eV": -3.9}, "S 3p": {"electrons_per_atom": 4.5, "centre_eV": -2.41, "lower_mark_eV": -6.3, "upper_mark_eV": -0.5}}, "shares_within_0.3_eV_of_the_valence_band_top_percent": {"S 3p": 88, "Tl 6s": 5, "P 3p": 2, "Tl 6p": 1, "the rest": 3}, "shares_within_0.3_eV_of_the_conduction_band_bottom_percent": {"S 3p": 39, "P 3p": 13, "Tl 6p": 11, "H 1s": 1, "the rest": 36}, "shares_of_the_highest_filled_state_percent": {"S 3p": 99, "the rest": 1}, "shares_of_the_lowest_empty_state_percent": {"S 3p": 44, "P 3p": 14, "Tl 6p": 4, "H 1s": 2, "the rest": 36}}, "ground_state": {"method": "r²SCAN", "program": "our DFT code", "energy_above_hull_meV_per_atom": 9, "magnetic_order": "none"}, "notes_on_the_results": {"notes": ["Part of Tl 6p lies far down, among the s bands, which pull its lower mark down to −13.5 eV, and can pull its centre too, which comes out at −3.75 eV, so neither is given as a value.", "Part of P 3p lies far down, among the s bands, which pull its lower mark down to −13.2 eV, and can pull its centre too, which comes out at −7.02 eV, so neither is given as a value.", "Energies are from the valence-band top, and states are counted down to −12 eV, or −17 for Tl 6s, Tl 6p, P 3p and S 3p. A shell may have gaps between its marks, so its centre is a mean and needn't be a level. Weight in a distant band can pull a mark far out, and the centre too."]}, "run_times": {"this_property": ["Our DFT code, r²SCAN single point with density of states (12 atoms, 100 k-points, 900-point k-mesh for the density of states): 40 s on 16 vCPUs (Intel Xeon)."]}}